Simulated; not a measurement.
{"series": "Core levels after adsorption of H2O2 on the bare (110) faces of zinc-blende semiconductors", "what_changes": "the compound", "about": "These values are gathered from the members' own records, and the series may have further members that aren't given here. A pair of members is compared in the methods that have both. The methods disagree on it if two put it in opposite orders, each by more than any stated margin, and it's otherwise too close to tell if one is within that margin. Signs are counted likewise. A percentage is null where the mean size is within the margin. Agreement between methods doesn't show that they're right.", "quantities": [{"quantity": "O 1s binding energy from the clean face's vacuum level, in eV", "methods_and_checks": ["Plane-wave PAW DFT in VASP 6.6.1, as the difference of total energies with and without a core hole, corrected on a surface for the hole's periodic images. Each functional takes the same structure, which r²SCAN+rVV10 in our DFT code relaxed, mostly from a learned potential's proposal. Each element's binding energies are tied to one measured line, so the functionals' agreement on their size shows little, and it's their changes between members that test them. The runs have a frozen core, and on our test molecules r²SCAN's 2p shifts of Al, Si, P and S were on average 6 to 7% larger than all-electron PySCF's, by up to 0.6 eV, and some metals' were off by as large a share or more. A small shift whose initial- and final-state parts nearly cancel can be off by a larger one. A member with unlike atoms of an element gives the sort that its note names. Unless the quantity names an element, that atom can be of another element from one member to the next, as the one that binds comes first. Outside metals each face has its own zero, its vacuum level, so a change of binding energy between faces includes that of their potentials, and spectra wouldn't show it as it stands. Members can differ in their site and coverage, and their own records have the known errors."], "members": [{"member": "bare GaAs(110)", "note": "1s of O in H2O2, bonded to H and O, and to Ga of the surface; its own record has a doubt; its sort is unchecked against measurements. Its energy was slow to settle, probably as electrons drifted into a level that the hole pulls down, so every functional's value may include some or all of that transfer.", "r²SCAN": 538.82, "HSE06": 539.06, "PBEsol": 538.67}, {"member": "bare InP(110)", "note": "1s of O in H2O2, bonded to H and O, and to In of the surface; its own record has a doubt; its sort is unchecked against measurements. Its energy was slow to settle, probably as electrons drifted into a level that the hole pulls down, so every functional's value may include some or all of that transfer.", "r²SCAN": 538.67, "HSE06": 538.84, "PBEsol": 538.65}, {"member": "bare In₀.₅Ga₀.₅As(110)", "note": "1s of O in H2O2, bonded to H and O, and to Ga of the surface; its own record has a doubt; its sort is unchecked against measurements. Its energy was slow to settle, probably as electrons drifted into a level that the hole pulls down, so every functional's value may include some or all of that transfer.", "r²SCAN": 538.64, "HSE06": 538.87, "PBEsol": 538.49}], "agreement": {"margin": 0.1, "all methods": {"on_each_member's_sign": {"agree": 3, "disagree": 0}, "on_each_pair's_order": {"agree": 1, "disagree": 0, "too_close_to_tell": 2}}, "HSE06 against r²SCAN": {"on_each_member's_sign": {"agree": 3, "disagree": 0}, "on_each_pair's_order": {"agree": 2, "disagree": 0, "too_close_to_tell": 1}, "mean_difference": 0.213, "mean_absolute_difference_as_percent_of_the_mean_size": 0.0, "mean_absolute_difference_in_changes_between_members_as_percent_of_their_mean_size": 38.9}, "PBEsol against r²SCAN": {"on_each_member's_sign": {"agree": 3, "disagree": 0}, "on_each_pair's_order": {"agree": 1, "disagree": 0, "too_close_to_tell": 2}, "mean_difference": -0.107, "mean_absolute_difference_as_percent_of_the_mean_size": 0.0, "mean_absolute_difference_in_changes_between_members_as_percent_of_their_mean_size": 72.2}}}, {"quantity": "shift from free H2O2's O bonded to H and O, in eV", "methods_and_checks": ["Plane-wave PAW DFT in VASP 6.6.1, as the difference of total energies with and without a core hole, corrected on a surface for the hole's periodic images. Each functional takes the same structure, which r²SCAN+rVV10 in our DFT code relaxed, mostly from a learned potential's proposal. Each element's binding energies are tied to one measured line, so the functionals' agreement on their size shows little, and it's their changes between members that test them. The runs have a frozen core, and on our test molecules r²SCAN's 2p shifts of Al, Si, P and S were on average 6 to 7% larger than all-electron PySCF's, by up to 0.6 eV, and some metals' were off by as large a share or more. A small shift whose initial- and final-state parts nearly cancel can be off by a larger one. A member with unlike atoms of an element gives the sort that its note names. Unless the quantity names an element, that atom can be of another element from one member to the next, as the one that binds comes first. Outside metals each face has its own zero, its vacuum level, so a change of binding energy between faces includes that of their potentials, and spectra wouldn't show it as it stands. Members can differ in their site and coverage, and their own records have the known errors."], "members": [{"member": "bare GaAs(110)", "note": "1s of O in H2O2, bonded to H and O, and to Ga of the surface; counted from free H2O2's O bonded to H and O; its own record has a doubt; its sort is unchecked against measurements. Its energy was slow to settle, probably as electrons drifted into a level that the hole pulls down, so every functional's value may include some or all of that transfer.", "r²SCAN": -2.06, "HSE06": -1.83, "PBEsol": -2.3}, {"member": "bare InP(110)", "note": "1s of O in H2O2, bonded to H and O, and to In of the surface; counted from free H2O2's O bonded to H and O; its own record has a doubt; its sort is unchecked against measurements. Its energy was slow to settle, probably as electrons drifted into a level that the hole pulls down, so every functional's value may include some or all of that transfer.", "r²SCAN": -2.21, "HSE06": -2.05, "PBEsol": -2.32}, {"member": "bare In₀.₅Ga₀.₅As(110)", "note": "1s of O in H2O2, bonded to H and O, and to Ga of the surface; counted from free H2O2's O bonded to H and O; its own record has a doubt; its sort is unchecked against measurements. Its energy was slow to settle, probably as electrons drifted into a level that the hole pulls down, so every functional's value may include some or all of that transfer.", "r²SCAN": -2.24, "HSE06": -2.02, "PBEsol": -2.48}], "agreement": {"margin": 0.1, "all methods": {"on_each_member's_sign": {"agree": 3, "disagree": 0}, "on_each_pair's_order": {"agree": 1, "disagree": 0, "too_close_to_tell": 2}}, "HSE06 against r²SCAN": {"on_each_member's_sign": {"agree": 3, "disagree": 0}, "on_each_pair's_order": {"agree": 2, "disagree": 0, "too_close_to_tell": 1}, "mean_difference": 0.203, "mean_absolute_difference_as_percent_of_the_mean_size": 9.4, "mean_absolute_difference_in_changes_between_members_as_percent_of_their_mean_size": 38.9}, "PBEsol against r²SCAN": {"on_each_member's_sign": {"agree": 3, "disagree": 0}, "on_each_pair's_order": {"agree": 1, "disagree": 0, "too_close_to_tell": 2}, "mean_difference": -0.197, "mean_absolute_difference_as_percent_of_the_mean_size": 9.1, "mean_absolute_difference_in_changes_between_members_as_percent_of_their_mean_size": 72.2}}}, {"quantity": "shift from the substrate's own line, of a surface atom that the species has changed, in eV", "methods_and_checks": ["Plane-wave PAW DFT in VASP 6.6.1, as the difference of total energies with and without a core hole, corrected on a surface for the hole's periodic images. Each functional takes the same structure, which r²SCAN+rVV10 in our DFT code relaxed, mostly from a learned potential's proposal. Each element's binding energies are tied to one measured line, so the functionals' agreement on their size shows little, and it's their changes between members that test them. The runs have a frozen core, and on our test molecules r²SCAN's 2p shifts of Al, Si, P and S were on average 6 to 7% larger than all-electron PySCF's, by up to 0.6 eV, and some metals' were off by as large a share or more. A small shift whose initial- and final-state parts nearly cancel can be off by a larger one. A member with unlike atoms of an element gives the sort that its note names. Unless the quantity names an element, that atom can be of another element from one member to the next, as the one that binds comes first. Outside metals each face has its own zero, its vacuum level, so a change of binding energy between faces includes that of their potentials, and spectra wouldn't show it as it stands. Members can differ in their site and coverage, and their own records have the known errors."], "members": [{"member": "bare GaAs(110)", "note": "2p3/2 of surface Ga bonded to 3 As, and to O of the species; its sort is unchecked against measurements", "r²SCAN": 0.21, "HSE06": 0.22, "PBEsol": 0.19}, {"member": "bare InP(110)", "note": "3d5/2 of surface In bonded to 3 P, and to O of the species; its sort is unchecked against measurements", "r²SCAN": 0.14, "HSE06": 0.16, "PBEsol": 0.13}, {"member": "bare In₀.₅Ga₀.₅As(110)", "note": "2p3/2 of surface Ga bonded to 3 As, and to O of the species; its sort is unchecked against measurements", "r²SCAN": 0.15, "HSE06": 0.17, "PBEsol": 0.13}], "agreement": {"margin": 0.1, "all methods": {"on_each_member's_sign": {"agree": 3, "disagree": 0}, "on_each_pair's_order": {"agree": 0, "disagree": 0, "too_close_to_tell": 3}}, "HSE06 against r²SCAN": {"on_each_member's_sign": {"agree": 3, "disagree": 0}, "on_each_pair's_order": {"agree": 0, "disagree": 0, "too_close_to_tell": 3}, "mean_difference": 0.0167, "mean_absolute_difference_as_percent_of_the_mean_size": 10.0, "mean_absolute_difference_in_changes_between_members_as_percent_of_their_mean_size": null}, "PBEsol against r²SCAN": {"on_each_member's_sign": {"agree": 3, "disagree": 0}, "on_each_pair's_order": {"agree": 0, "disagree": 0, "too_close_to_tell": 3}, "mean_difference": -0.0167, "mean_absolute_difference_as_percent_of_the_mean_size": 10.0, "mean_absolute_difference_in_changes_between_members_as_percent_of_their_mean_size": null}}}]}